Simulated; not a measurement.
{"material": "amorphous SiO₂/largely crystalline HfO₂ with an oxide layer of 50% Al and 50% Ge", "family": "dipole layers between amorphous silica and largely crystalline hafnia", "design": {"dopant": "Ge", "codopant": "Al", "share": 50}, "added_cations_1e14_per_cm2": {"Al": 3.63, "Ge": 3.63}, "method": "Learned potentials made this structure. NEP89 quenched the two films, and PET-MAD relaxed them, and then, with every mass set to 25 u, melted the middle of the stack at 5000 K, held it at 3200 K for 4.5 ps, cooled it to 1400 K in 9 ps and then to 100 K, and relaxed it. r²SCAN at 500 eV (PAW, Γ point, dipole correction) then relaxed it for up to 12 steps, towards 0.12 eV/Å. Atoms tagged 0 stayed where the potentials put them, and those tagged 2 moved as one body. The undoped stacks' and crystalline oxides' values were calculated beforehand in the DFT code, with the same PAW files. A threshold shift is the vacuum step of a blank, which is the same stack with a layer of HfO₂, less this stack's.", "check_against_measurements": "This method missed its check: for six elements, differences between mean shifts were 0.32 V off, where 0.25 was allowed and predicting no change gives 0.44. That supports a large change's direction, and not its size. The other quantities are unchecked. Measured with Al alone, in other stacks: +40 mV for each 10¹⁴/cm² (Suarez-Segovia et al., IEEE Electron Device Letters), and +0.12 V for 0.56 nm of its oxide (Zheng et al., IEEE Transactions on Electron Devices, 2022). No measured shift was compared for Ge.", "limits": "There is no silicon channel, gate metal or fixed charge, and the layer was put at the interface by hand. The potentials have no explicit long-range electrostatics. PET-MAD's energies favour large dipoles more than r²SCAN's do, so it probably exaggerates differences between layers. The slab's free faces can set its gap. The melt's height is fixed by an assumed volume for each oxide, which the added thickness mostly repeats.", "note": "This is one small glass. Its step scatters from glass to glass by 0.6 to 1.2 V, depending on the layer, so only the mean of many is a prediction. A state's shares are as the DFT code divides it among the atoms, and another division would give other shares.", "zero_of_the_shifts": "The blank only adds HfO₂ to HfO₂, which should shift nothing, yet its vacuum step lies 0.26 ± 0.05 V from that of the stack with no layer, for an unknown cause. So the zero of these shifts is unsure by about that much, and those from the blank were mostly more negative than the measured ones.", "threshold_shift_of_all_cells_V": {"mean": 0.237, "standard_error": 0.084, "cells": 124, "mean_from_the_stack_with_no_layer": 0.502}, "r2SCAN": {"vacuum_step_hafnia_less_silica_eV": -1.875, "slab_gap_eV": 4.243, "highest_filled_state_shares": {"Si": 0.02, "O": 0.95, "Hf": 0.01, "Al": 0.01, "Ge": 0.01}, "lowest_empty_state_shares": {"Si": 0.0, "O": 0.49, "Hf": 0.35, "Al": 0.03, "Ge": 0.13}, "threshold_shift_V": 0.349, "largest_force_left_eV_per_angstrom": 0.108, "dopants": {"Al": {"effective_coordination_number": 4.03, "oxygen_bond_angstrom": 1.799, "share_of_its_oxygens_on_Si": 0.44, "share_of_its_oxygens_on_Hf": 0.62}, "Ge": {"effective_coordination_number": 4.29, "oxygen_bond_angstrom": 1.781, "share_of_its_oxygens_on_Si": 0.33, "share_of_its_oxygens_on_Hf": 0.6}}, "Si_O_Si_bridges": 41, "oxygens_on_one_Si": 14, "O_O_bonds": 0}, "structure_from_the_learned_potentials": {"cell_angstrom": [10.5, 10.5, 29.0], "elements": "Si Si O O Si O Si O Si Si O O O O O O Si O O Si O O Si O O O O O Si O O O O Si O O Si Si O O Si O Si Si O O Si Si O O O O O O Si O O O O O O O Si O O Si O Si Si O O Si O O O Hf Hf O Hf Hf O Hf Hf O O O O O O Hf O O O O O O O O O Hf Hf O O O Hf Hf O O O Hf O O O O Hf O Hf O O Hf Hf O Hf Hf Hf Hf O O O O O Hf O Hf O O O O O Hf O O O Hf O O Al O Al O O O O O Al Ge Ge Ge O O O Al O O Ge O", "tags": "1010111100011110001000011011000000011001111000111010100111000110000100011122122211121221221112212221211211121222212111221211212111222211212111221111111111111111111111", "positions_angstrom": [[0.726, 3.69, 11.86], [3.743, 7.962, 6.261], [8.111, 7.847, 12.47], [6.683, 7.696, 8.156], [7.988, 6.672, 11.374], [1.203, 7.723, 9.626], [5.726, 10.263, 12.437], [2.714, 5.615, 9.291], [7.82, 4.75, 7.314], [2.595, 2.684, 7.59], [5.491, 1.182, 6.427], [9.916, 10.375, 12.956], [4.359, 2.986, 12.986], [4.54, 7.182, 15.353], [5.826, 10.117, 10.786], [7.615, 5.301, 8.832], [2.109, 6.927, 8.57], [10.08, 1.79, 8.426], [6.535, 6.751, 10.605], [6.416, 6.373, 9.04], [4.412, 10.348, 8.389], [3.906, 3.559, 7.909], [4.159, 0.345, 6.853], [8.7, 8.726, 14.845], [5.96, 8.967, 13.415], [9.396, 4.462, 7.15], [0.192, 10.146, 15.28], [4.229, 1.624, 10.58], [6.806, 7.455, 6.544], [1.114, 6.364, 7.438], [6.284, 1.548, 8.924], [2.072, 2.208, 9.026], [2.573, 7.153, 5.409], [4.028, 4.717, 9.03], [5.128, 5.672, 8.377], [0.06, 3.472, 10.38], [10.096, 7.975, 9.659], [6.64, 1.864, 7.358], [7.368, 5.939, 6.288], [1.983, 5.97, 14.445], [0.284, 10.192, 11.558], [0.627, 5.24, 12.171], [10.096, 9.198, 14.12], [9.496, 8.738, 6.616], [3.752, 9.564, 5.961], [1.523, 3.654, 6.917], [2.712, 10.051, 13.3], [0.565, 2.144, 9.627], [4.453, 4.16, 10.495], [0.493, 5.216, 5.221], [8.086, 5.238, 12.14], [6.892, 3.44, 7.081], [0.075, 2.754, 13.05], [9.544, 8.254, 8.177], [1.056, 6.641, 5.846], [9.23, 6.814, 10.346], [9.929, 9.272, 10.586], [0.548, 1.036, 10.778], [3.296, 7.754, 7.825], [2.926, 1.389, 6.7], [8.011, 1.134, 6.961], [0.225, 7.826, 13.635], [3.846, 2.966, 11.431], [10.473, 7.84, 5.664], [5.292, 7.533, 5.928], [9.605, 1.288, 6.932], [10.063, 10.273, 6.551], [5.163, 0.629, 9.679], [0.107, 3.94, 6.213], [7.954, 8.522, 6.074], [10.096, 2.412, 5.824], [7.907, 5.025, 13.732], [5.423, 7.262, 18.068], [5.332, 9.315, 20.067], [1.889, 4.082, 21.962], [8.608, 0.581, 23.344], [7.983, 1.581, 17.574], [4.607, 7.586, 21.769], [3.362, 0.583, 23.354], [6.023, 2.332, 22.243], [3.387, 2.534, 16.125], [1.809, 6.267, 18.434], [10.387, 0.622, 19.421], [9.859, 4.085, 21.758], [9.038, 10.319, 17.804], [9.858, 0.584, 21.762], [4.658, 2.336, 23.72], [6.829, 8.42, 16.057], [4.608, 0.587, 21.766], [0.775, 5.833, 22.244], [0.703, 2.471, 20.121], [8.471, 6.133, 16.788], [9.186, 2.239, 15.904], [9.857, 7.584, 21.759], [1.888, 7.585, 21.964], [4.366, 9.727, 16.882], [9.906, 2.336, 23.718], [7.466, 9.334, 23.768], [7.465, 5.829, 23.773], [0.219, 1.633, 14.661], [6.023, 9.333, 22.246], [2.317, 7.181, 16.813], [5.771, 2.325, 20.233], [2.215, 2.333, 23.779], [9.616, 7.425, 19.764], [8.792, 8.35, 16.992], [2.884, 4.453, 18.643], [2.216, 9.334, 23.778], [1.711, 9.652, 12.09], [3.36, 7.583, 23.356], [7.137, 0.583, 21.952], [4.608, 4.09, 21.768], [1.888, 0.583, 21.966], [7.932, 7.874, 18.731], [0.775, 2.333, 22.247], [6.259, 0.73, 18.304], [9.61, 4.235, 16.304], [5.635, 5.959, 20.114], [9.907, 9.329, 23.718], [8.612, 7.579, 23.345], [7.141, 5.771, 18.276], [7.464, 2.33, 23.767], [4.874, 1.142, 16.791], [4.648, 3.865, 19.533], [0.774, 9.332, 22.247], [9.704, 3.879, 19.611], [7.138, 4.083, 21.953], [0.534, 5.89, 20.089], [5.799, 4.297, 18.076], [8.488, 5.571, 19.772], [7.134, 7.581, 21.96], [3.36, 4.083, 23.355], [9.906, 5.83, 23.715], [8.611, 4.08, 23.343], [0.959, 3.184, 15.777], [4.892, 1.206, 14.748], [4.657, 5.834, 23.73], [1.061, 1.149, 17.913], [2.214, 5.834, 23.775], [2.009, 2.82, 17.579], [2.694, 8.907, 14.421], [3.884, 1.853, 18.655], [4.659, 9.336, 23.724], [6.02, 5.831, 22.251], [9.477, 5.193, 14.423], [0.406, 4.391, 17.923], [6.434, 2.061, 14.248], [6.683, 1.829, 16.069], [3.534, 2.184, 14.328], [8.84, 1.966, 19.432], [2.207, 1.027, 13.981], [8.362, 3.766, 17.851], [0.224, 9.248, 20.103], [7.009, 6.252, 14.343], [5.136, 0.708, 19.749], [5.179, 8.225, 16.597], [4.767, 7.594, 19.803], [7.228, 7.971, 14.043], [7.296, 3.61, 14.137], [6.692, 0.968, 12.91], [10.466, 7.52, 17.95], [0.451, 6.105, 13.619], [2.258, 3.156, 11.656], [3.093, 7.253, 19.514], [2.797, 7.307, 15.147], [4.111, 10.406, 12.639]]}, "structure_after_r2SCAN": {"cell_angstrom": [10.5, 10.5, 29.0], "elements": "Si Si O O Si O Si O Si Si O O O O O O Si O O Si O O Si O O O O O Si O O O O Si O O Si Si O O Si O Si Si O O Si Si O O O O O O Si O O O O O O O Si O O Si O Si Si O O Si O O O Hf Hf O Hf Hf O Hf Hf O O O O O O Hf O O O O O O O O O Hf Hf O O O Hf Hf O O O Hf O O O O Hf O Hf O O Hf Hf O Hf Hf Hf Hf O O O O O Hf O Hf O O O O O Hf O O O Hf O O Al O Al O O O O O Al Ge Ge Ge O O O Al O O Ge O", "tags": "1010111100011110001000011011000000011001111000111010100111000110000100011122122211121221221112212221211211121222212111221211212111222211212111221111111111111111111111", "positions_angstrom": [[0.74, 3.662, 11.85], [3.743, 7.962, 6.261], [8.192, 7.768, 12.467], [6.683, 7.696, 8.156], [8.019, 6.634, 11.336], [1.217, 7.749, 9.616], [5.803, 10.22, 12.407], [2.713, 5.614, 9.293], [7.82, 4.75, 7.314], [2.595, 2.684, 7.59], [5.491, 1.182, 6.427], [10.092, 10.4, 13.002], [4.402, 2.976, 12.94], [4.593, 7.179, 15.397], [5.86, 10.105, 10.756], [7.615, 5.301, 8.832], [2.109, 6.927, 8.57], [10.08, 1.79, 8.426], [6.553, 6.754, 10.605], [6.416, 6.373, 9.04], [4.412, 10.348, 8.389], [3.906, 3.559, 7.909], [4.159, 0.345, 6.853], [8.744, 8.764, 14.753], [6.014, 8.888, 13.341], [9.396, 4.462, 7.15], [0.134, 10.092, 15.414], [4.222, 1.599, 10.565], [6.806, 7.455, 6.544], [1.114, 6.364, 7.438], [6.284, 1.548, 8.924], [2.072, 2.208, 9.026], [2.573, 7.153, 5.409], [4.028, 4.717, 9.03], [5.128, 5.672, 8.377], [0.028, 3.389, 10.412], [10.107, 7.976, 9.656], [6.64, 1.864, 7.358], [7.368, 5.939, 6.288], [2.209, 5.976, 14.094], [0.384, 10.156, 11.559], [0.606, 5.222, 12.082], [10.182, 9.198, 14.128], [9.496, 8.738, 6.616], [3.752, 9.564, 5.961], [1.523, 3.654, 6.917], [2.802, 10.048, 13.292], [0.574, 2.104, 9.624], [4.465, 4.151, 10.482], [0.493, 5.216, 5.221], [8.106, 5.184, 12.073], [6.892, 3.44, 7.081], [0.14, 2.749, 13.094], [9.544, 8.254, 8.177], [1.056, 6.641, 5.846], [9.254, 6.788, 10.306], [9.958, 9.227, 10.661], [0.638, 0.971, 10.746], [3.296, 7.754, 7.825], [2.926, 1.389, 6.7], [8.011, 1.134, 6.961], [0.336, 7.828, 13.688], [3.86, 2.954, 11.402], [10.473, 7.84, 5.664], [5.292, 7.533, 5.928], [9.605, 1.288, 6.932], [10.063, 10.273, 6.551], [5.172, 0.619, 9.669], [0.107, 3.94, 6.213], [7.954, 8.522, 6.074], [10.096, 2.412, 5.824], [7.986, 4.995, 13.667], [5.552, 7.48, 18.054], [5.339, 9.566, 20.024], [1.88, 4.342, 21.911], [8.6, 0.841, 23.293], [8.022, 1.831, 17.561], [4.598, 7.847, 21.717], [3.353, 0.843, 23.302], [6.014, 2.593, 22.192], [3.475, 2.62, 16.057], [1.842, 6.418, 18.353], [10.42, 0.869, 19.379], [9.851, 4.345, 21.707], [9.099, 10.58, 17.803], [9.85, 0.844, 21.71], [4.649, 2.596, 23.669], [6.92, 8.411, 15.973], [4.599, 0.847, 21.715], [0.767, 6.093, 22.192], [0.743, 2.718, 20.076], [8.762, 6.3, 16.708], [9.284, 2.342, 15.898], [9.848, 7.844, 21.708], [1.879, 7.845, 21.912], [4.458, 9.82, 16.828], [9.897, 2.596, 23.667], [7.457, 9.594, 23.716], [7.457, 6.089, 23.722], [0.305, 1.668, 14.714], [6.014, 9.593, 22.194], [2.162, 6.985, 16.558], [5.748, 2.606, 20.17], [2.207, 2.593, 23.728], [9.686, 7.679, 19.692], [9.036, 8.676, 16.88], [3.008, 4.648, 18.597], [2.208, 9.594, 23.727], [1.815, 9.616, 12.08], [3.352, 7.843, 23.304], [7.129, 0.843, 21.901], [4.599, 4.351, 21.717], [1.879, 0.843, 21.914], [8.077, 8.119, 18.563], [0.766, 2.593, 22.196], [6.31, 0.965, 18.303], [9.765, 4.363, 16.241], [5.609, 6.19, 20.096], [9.898, 9.589, 23.667], [8.603, 7.84, 23.294], [7.323, 6.054, 18.076], [7.456, 2.591, 23.716], [4.947, 1.236, 16.751], [4.786, 4.25, 19.484], [0.766, 9.592, 22.196], [9.76, 4.119, 19.548], [7.129, 4.343, 21.902], [0.57, 6.123, 20.031], [5.952, 4.576, 18.008], [8.541, 5.823, 19.656], [7.126, 7.841, 21.909], [3.352, 4.343, 23.303], [9.898, 6.09, 23.664], [8.602, 4.34, 23.292], [1.066, 3.279, 15.731], [4.97, 1.225, 14.716], [4.649, 6.094, 23.679], [1.094, 1.366, 17.86], [2.206, 6.094, 23.723], [2.164, 2.964, 17.56], [2.778, 8.926, 14.437], [3.892, 1.937, 18.563], [4.651, 9.596, 23.673], [6.012, 6.091, 22.2], [9.569, 5.201, 14.329], [0.528, 4.561, 17.886], [6.518, 2.044, 14.195], [6.763, 1.896, 16.012], [3.607, 2.194, 14.291], [8.882, 2.222, 19.426], [2.273, 1.004, 14.003], [8.473, 3.966, 17.764], [0.25, 9.507, 20.076], [7.091, 6.198, 14.335], [5.118, 0.979, 19.688], [5.265, 8.33, 16.524], [4.799, 7.848, 19.726], [7.29, 7.925, 14.026], [7.384, 3.577, 14.064], [6.789, 0.9, 12.903], [10.616, 7.843, 17.928], [0.561, 6.113, 13.513], [2.272, 3.141, 11.644], [3.144, 7.521, 19.311], [2.887, 7.258, 15.001], [4.196, 10.408, 12.642]]}, "run_times": ["melt and quench of 2 cells with the learned potential PET-MAD, 64 runs (166 atoms): 2,075 to 5,449 s each on 4 vCPUs (AMD EPYC, Intel Xeon).", "r²SCAN relaxation, 128 runs (166 atoms): 101 to 726 s each on 16 vCPUs (AMD EPYC, Intel Xeon).", "HSE06 single point, 4 runs (166 atoms): 355 to 490 s each on 16 vCPUs (AMD EPYC)."]}